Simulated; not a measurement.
{"formula": "SrCO3", "space_group": "P2_1/m", "property": "lattice thermal conductivity", "of": {"temperature_K": 600}, "method": {"name": "the phonons' Boltzmann equation with three-phonon, four-phonon and isotope scattering, and wave-like tunnelling between branches, on forces from r²SCAN", "program": "The DFT code, phono3py 4.13 and FourPhonon 1.3, with our own scripts for the force constants", "known_error": "In our tests near 300 K, some in PBEsol, crystals that were too anharmonic for this method or had imaginary modes came out at 0.3 to 4 times the measured value."}, "notes": ["The crystal is taken as perfectly ordered, and any mixing of its elements on one kind of site, as in a solid solution, would usually lower the conductivity, and greatly if their masses differ widely.", "An element's sites are numbered in the order in which the structure lists them.", "Wavevectors q are in the reciprocal axes of the conventional cell.", "The remaining notes are on the crystal's structure and ground state.", "The gap in r²SCAN is typically 20 to 30% too narrow, by our tests."], "caution": "Some of these results are doubtful; see the notes after them.", "values": {"conductivity_W_per_m_K": null}, "structure": {"cell": {"a": 4.299, "b": 5.08, "c": 6.417, "beta": 108.21}, "sites": [["Sr", "2e", 0.1082, 0.25, 0.2723], ["C", "2e", 0.5013, 0.25, 0.746], ["O", "2e", 0.8028, 0.25, 0.8682], ["O", "4f", 0.3553, 0.0307, 0.6785]], "relaxed_in": "r²SCAN", "starting_structure": "a calculated one from the Alexandria database"}, "ground_state": {"method": "r²SCAN", "program": "dft", "energy_above_hull_meV_per_atom": 18, "magnetic_order": "none"}, "notes_on_the_results": {"notes": ["The conductivity isn't settled, since the calculation gives its phonons a mean width of 23.3% of their frequencies, counting none as over 100%, which is too wide for the method, whose limit is 8%. That width may be the method's error, since the crystal has stiff bonds, with phonons up to 1542 cm⁻¹, and where such bonds swing, as in a molecular ion, this method can overstate four-phonon scattering. Without four-phonon scattering, whose calculated rates are unsure once they are so high, the mean width would be 7.0%. The fitted force constants give no imaginary phonon.", "The solution itself came to 1.05 W/(m K), as a mean over directions. That and the figures below may be far off, and count as no values. In our tests, crystals that were too anharmonic mostly came out at 0.4 to 0.9 times their measured conductivities, but CuI at 4 times. The force constants were fitted to the forces in 142 randomly displaced supercells, with Born charges found by perturbation theory with r²SCAN.", "By direction, the solution came to 1.17 W/(m K) along a, 1.15 along b and 0.71 along c, and its principal values are 0.69, 1.15 and 1.30. The lowest lies 10° from c.", "The heat capacity is 2.60 MJ/(m³ K). In displacements as large as classical thermal motion's, the cubic forces are 19% of the harmonic ones. The strongest bonds set that figure, which says little of a loosely held atom. Over all the modes, most of which carry little heat, the phonons' widths are on average 23.3% of their frequencies, and would be 7.0% without four-phonon scattering. Four-phonon collisions make 37% of the scattering of those that carry the heat.", "Half of the heat is carried by phonons below 52 cm⁻¹, and nine tenths below 187, in a spectrum that reaches 1542 and whose widest gap runs from 314 to 691. Half is carried by free paths of over 5.0 nm, in modes that hold 0.56% of the heat capacity. Half is carried by phonons that are faster than 2.8 km/s, and half by those that live longer than 1.6 ps. These medians follow whichever modes still carry the heat, so more scattering can raise them.", "By frequency, in steps of 25 cm⁻¹ from zero, the shares of the heat are 9, 39, 22, 10, 4, 2, 3, 3, 2 and 1%, with 5% above 250. By branch, counted from the lowest at each wavevector, the first 6 carry 23, 28, 29, 2, 2 and 1%, and the other 24 together 16%.", "These are the 8 modes with the largest shares of the heat on this mesh of 847 wavevectors, each with its number of equivalent wavevectors, its frequency, speed and lifetime, and their joint share: branch 3 at q = (1/11, 0, 0), ×2, 43 cm⁻¹, 5.8 km/s, 7.8 ps, 6.5%; branch 3 at q = (1/11, 0, −1/7), ×2, 39 cm⁻¹, 4.7 km/s, 6.1 ps, 3.4%; branch 2 at q = (0, 0, 1/7), ×2, 18 cm⁻¹, 2.2 km/s, 24 ps, 2.9%; branch 3 at q = (1/11, 1/11, 0), ×4, 59 cm⁻¹, 6.0 km/s, 1.9 ps, 2.6%; branch 3 at q = (0, 1/11, 0), ×2, 39 cm⁻¹, 6.3 km/s, 3.1 ps, 2.3%; branch 3 at q = (0, 0, 1/7), ×2, 41 cm⁻¹, 5.5 km/s, 2.8 ps, 2.2%; branch 2 at q = (0, 1/11, 0), ×2, 22 cm⁻¹, 3.8 km/s, 8.2 ps, 2.2%; branch 2 at q = (1/11, 1/11, 0), ×4, 32 cm⁻¹, 3.5 km/s, 4.3 ps, 2.1%. The modes nearest Γ also stand for the longer waves that the mesh misses, so their shares, and those of the lowest frequencies, depend on the mesh. The four-phonon rates are sampled at random, so the lifetime and share of a mode that is scattered mostly that way can be far off.", "It would be 72% higher without four-phonon scattering, the same with one isotope of each element, and the same by relaxation times, which treat every collision as resisting the flow. Tunnelling between modes gives 45% of it, or 0.48 W/(m K), which is left out of the shares of the heat above. Our own correction for the longest sound waves, which phono3py's mesh samples poorly, gives 9% of the conductivity. In grains of 100 nm, whose walls scatter every phonon, it is 0.99 W/(m K), or 94% as much. That includes 0.48 W/(m K) of tunnelling, which was calculated again with the walls' scattering added to the modes' widths. Of the heat in those grains, tunnelling aside, half is carried below 56 cm⁻¹ and nine tenths below 199, and the lowest three branches carry 77%. With tunnelling, the conductivity within such a grain is 1.08 W/(m K) along a, 1.11 along b and 0.66 along c. Tunnelling isn't calculated again for the mean values without four-phonon scattering and with one isotope of each element, but is held at 0.48 W/(m K).", "By the fitted force constants, the lowest optical mode at Γ is 84 cm⁻¹, moving the atoms mostly along b, with 55% of its kinetic energy on Sr and 36% on O (32% on O2); and the lowest mode of the waves that double the cell, at q = (0, 0, 1/2), is 42 cm⁻¹, moving the atoms mostly along a, with 65% of its kinetic energy on Sr and 28% on O (21% on O2). A mode can be low because its atoms are heavy, so these shares needn't show which atom is held most loosely.", "At 600 K its phonons are strongly damped. Heat then also shifts their frequencies, which is left out, and can change the value by a third or more. The widths and the four-phonon share may be too high, and the conductivity too low, since the crystal has stiff bonds, with phonons up to 1542 cm⁻¹, and where such bonds swing, as in a molecular ion, this method can overstate four-phonon scattering.", "A separate calculation of its harmonic spectrum, by frozen waves, found no imaginary mode at its own wavevectors.", "The remaining notes are on the crystal's structure and ground state.", "The crystal lies 18 meV per atom above another structure of this formula, a measured one (COD 9008198) in space group Pnma."]}, "run_times": {"this_property": ["Drawing of randomly displaced supercells: 2 s on 4 vCPUs (AMD EPYC).", "r²SCAN single point, 144 runs: from 4 s (30 atoms, 6 k-points) to 64 s (50 atoms, 2×2×2 k-mesh) on 4 vCPUs, summing to 41 min.", "r²SCAN single point, 2 runs (50 atoms, 12 k-points): 6 to 19 s each on 16 vCPUs.", "r²SCAN DFPT permittivity and Born charges with their ground state (10 atoms, 72 k-points, further k-points of its own for the field's response): 9 s on 16 vCPUs (AMD EPYC).", "phono3py and FourPhonon, phonon Boltzmann transport with three-phonon scattering and randomly sampled four-phonon processes, after a fit of force constants to given forces (10 atoms, 847 three-phonon q-points): 4.5 min on 16 vCPUs (Intel Xeon).", "Together these used 4.1 vCPU-hours."]}}